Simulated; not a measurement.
{"formula": "SrIrIn", "space_group": "Pnma", "property": "relaxed structure and formation energy", "method": {"name": "r²SCAN", "program": "our DFT code", "known_error": "On alloys and other crystals with few anions or none in our tests, it missed measured formation enthalpies by 0.05 eV per atom and volumes by 1.5% on average. Its competing phases and elements may have used any of our builds. Put on one zero, their energies agreed within 0.13 meV per atom in nine of ten, but about one magnetic run in fifty ended in another state."}, "notes": ["A learned potential took the relaxation's first steps, and DFT finished it. No distortion of lower symmetry was looked for, except any that an order of spins or orbitals brings, so the crystal may be unstable against one.", "The values with spin–orbit coupling rest on a further run, with no atom moved. All the others leave it out. In our tests on six compounds, our DFT code and VASP differed by 0.01 eV per atom on average in the coupling's effect on the formation energy.", "The hull is built from a list of measured and predicted phases of these elements, in the same method. Most of those were relaxed by a learned potential and then loosely by DFT, which in a few left the potential's cell as it was.", "In our tests the cohesive energies of 22 transition metals missed by 0.4 eV per atom on average, and a compound carries its elements' errors in proportion.", "The states at the Fermi level are averaged over about 0.1 eV.", "The formation energy is relative to fcc Sr (ferromagnetic in r²SCAN, unlike the real metal; the moments lower that metal by about 8 meV per Sr atom), fcc Ir and tetragonal In."], "values": {"formation_energy_eV_per_atom": -0.449, "energy_above_hull_meV_per_atom": 51, "cohesive_energy_eV_per_atom": 4.22, "band_gap_eV": 0.0, "states_at_fermi_level_per_eV_per_atom": 0.42, "unenhanced_sommerfeld_coefficient_mJ_per_K2_per_mol_of_atoms": 0.98, "density_g_per_cm3": 9.18, "volume_Å3_per_atom": 23.8, "magnetic_order": "none", "formation_energy_with_spin_orbit_eV_per_atom": -0.424, "band_gap_with_spin_orbit_eV": 0.0, "states_at_fermi_level_with_spin_orbit_per_eV_per_atom": 0.47, "dimensions_of_bonding": 3, "is_polar": false, "nearest_neighbours_Å": {"Ir–In": 2.77, "Sr–Ir": 3.18}, "neighbours": {"Sr": "5 Ir (2 at 3.18, 1 at 3.19 and 2 at 3.31 Å), 6 In at 3.34 to 3.50 Å and 2 Sr at 3.74 Å", "Ir": "4 In (2 at 2.77, 1 at 2.79 and 1 at 2.80 Å) and 5 Sr (2 at 3.18, 1 at 3.19 and 2 at 3.31 Å)", "In": "4 Ir (2 at 2.77, 1 at 2.79 and 1 at 2.80 Å), 6 Sr at 3.34 to 3.50 Å and 2 In at 3.44 Å [distorted cuboctahedron]"}, "lowest_mixture_of_other_formulas": [{"formula": "SrIn2", "space_group": "P6_3/mmc", "share_of_atoms": 0.5, "formation_energy_eV_per_atom": -0.621, "structure_is_from": "the Materials Project"}, {"formula": "SrIr2", "space_group": "P4_132", "share_of_atoms": 0.5, "formation_energy_eV_per_atom": -0.379, "structure_is_from": "our own calculations"}], "energy_above_that_mixture_meV_per_atom": 51}, "structure": {"cell": {"a": 7.629, "b": 4.506, "c": 8.307}, "sites": [["Sr", "4c", 0.0211, 0.25, 0.1783], ["Ir", "4c", 0.2895, 0.25, 0.8844], ["In", "4c", 0.1518, 0.25, 0.5714]], "relaxed_in": "r²SCAN", "before_relaxation": {"source": "a calculated one from the Alexandria database", "space_group": "Pnma", "cell": {"a": 7.657, "b": 4.494, "c": 8.461}, "sites": [["Sr", "4c", 0.0224, 0.25, 0.1779], ["Ir", "4c", 0.2857, 0.25, 0.8817], ["In", "4c", 0.1507, 0.25, 0.5702]]}}, "notes_on_the_results": {"notes": ["Another structure of this formula, one built by analogy with a form of SrHgIn, in space group C2/m, lies 38 meV per atom below the crystal. That structure has a formation energy of −0.486 eV per atom and 25.0 Å³ per atom, and is listed with 6 atoms in its primitive cell. On its own mesh of k-points, that structure's gap is zero in r²SCAN.", "The relaxed crystal is itself among the listed phases, one from Alexandria.", "No lower state came from starting with parallel spins."]}, "run_times": {"relaxation_and_ground_state": ["The learned potential PET-MAD, first guess at the structure, which DFT may not use (12 atoms): 14 s on 4 vCPUs (AMD EPYC).", "Our DFT code, r²SCAN single point, 4 runs (12 atoms): from 15 s (45 k-points, spin-polarised) to 52 s (128 k-points, spin-polarised, light settings) on 4 vCPUs (Intel Xeon), summing to 2.2 min.", "Our DFT code, r²SCAN single point (12 atoms, 320 k-points): 14 s on 16 vCPUs (Intel Xeon).", "Our DFT code, r²SCAN relaxation (12 atoms, 144 k-points, 5 steps): 24 s on 16 vCPUs (Intel Xeon).", "Our DFT code, r²SCAN single point with band energies (12 atoms, 168 k-points, bands at 170 k-points): 15 s on 16 vCPUs (Intel Xeon).", "Our DFT code, r²SCAN single point with density of states (12 atoms, 72 k-points, 576-point k-mesh for the density of states): 15 s on 16 vCPUs (Intel Xeon).", "Our DFT code, r²SCAN+SOC single point with density of states (12 atoms, 72 k-points, 576-point k-mesh for the density of states): 81 s on 16 vCPUs (Intel Xeon).", "Together these used 49 vCPU-minutes."]}}